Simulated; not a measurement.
{"formula": "Cr3C", "space_group": "Pnma", "property": "a calculation that gave no result", "of": {"calculation": "a search for hops in a learned potential", "settings": {"ion": "C", "by": "interstitial"}}, "method": {"name": "a search for hops in a learned potential, for the crystal as relaxed in r²SCAN", "program": "UPET 0.3.1, and the DFT code"}, "notes": ["The remaining notes are on the crystal's structure and ground state.", "r²SCAN puts the magnetic metals Cr, Fe and Co too low in energy beside many of their compounds, so one that has been made can seem unstable, most of all where that element is among its competing phases.", "r²SCAN can give a metal moments that are too large, or that the real one lacks, and can choose the wrong order."], "structure": {"cell": {"a": 5.195, "b": 6.581, "c": 4.56}, "sites": [["Cr", "4c", 0.0272, 0.25, 0.1538], ["Cr", "8d", 0.1764, 0.0571, 0.6594], ["C", "4c", 0.3744, 0.25, 0.9326]], "relaxed_in": "r²SCAN", "starting_structure": "a calculated one from the Materials Project"}, "ground_state": {"method": "r²SCAN", "program": "dft", "energy_above_hull_meV_per_atom": 113, "magnetic_order": "ferrimagnetic"}, "notes_on_the_results": {"notes": ["No barrier is given for interstitial C, since the search in the learned potential failed to reach the saddle of a hop that may decide the barrier. So DFT had no sound path to calculate. The search ran in the learned potential PET-OMat, in a supercell of 64 atoms that repeats every 9.1 Å, with the crystal's lattice held. The interstitial and its saddles were then relaxed again in a cell of 256 atoms (13.8 Å), whose energies are given. The interstitial is at (0.00, 0.00, 0.00), with 6 Cr at 1.91 Å and 4 C at 2.67 to 2.78 Å. Energies are counted from the interstitial's lowest form. The lowest hops are one in which 2 atoms move, but not in step, by 2.65 and 2.65 Å, with its saddle at 2.67 eV; one of 3.29 Å along b, at 2.86 eV; one of 3.46 Å along ⟨101⟩, at 3.21 eV; one in which 2 atoms move, but not in step, by 3.13 and 2.65 Å, at 3.22 eV; one in which 2 atoms move, but not in step, by 2.65 and 2.57 Å, at 3.26 eV. Of 16 candidate hops, 7 were followed to a saddle. As the potential relaxes them, without DFT, the hops that it followed to a saddle cross the crystal along b at 2.67 eV, which is at best an upper limit. That figure doesn't count as a value. Halfway along, and roughly relaxed by the potential in the smaller cell, one hop whose saddle wasn't reached lies at 0.16 eV. The search broke down there, so that is no result. Its band had its highest image at 10.63 eV when given up, which is no result either. Every barrier, place, length and energy here, but the perfect crystal's, comes from structures that the learned potential relaxed and DFT didn't. Fixed settings of the search for hops, unless a run says otherwise: BFGS relaxes the defect's forms to 0.015 eV/Å or for 150 steps, whichever comes first. Each hop is first relaxed halfway along, in up to 5 of the roomiest ways past the atoms in between. Only hops that may bear on a barrier, and a few more, get a band, by one of those ways. Another way gets one only if its middle lies below that band's top, so a lower way can be missed. A band starts with 5 to 9 images between its ends, and has springs of 1 eV/Å² and the improved tangent. FIRE moves it to 0.3 eV/Å or for 25 steps, and then, with its top image climbing and looser limits for the others, to 0.04 eV/Å or for 80 steps. A band that passes a resting place is split there. A top image that hasn't settled is then moved on its own, by BFGS. A hop is given up if its ends relax to other places, if over 0.12 eV/Å is left on its top image, or if an atom jumps over 2.2 Å between images. In a larger cell BFGS relaxes each form and saddle to 0.01 eV/Å or for 110 steps, with a saddle kept from moving along its band. Any band still running 120 minutes into the search is stopped, and so is any relaxation at 180 minutes. Within one search, any second potential only recalculates the energies, with no atom moved, and its figures aren't given here."]}, "run_times": {"this_calculation": ["The learned potential PET-OMat, relaxations and nudged elastic bands for an interstitial's hops, then single points of the smaller cell in MACE-MPA-0 (65 atoms, at least 7 paths, minima and saddles relaxed again with 257 atoms): 86 min on 16 vCPUs (AMD EPYC)."]}}